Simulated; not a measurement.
{"formula": "ScAl2", "space_group": "P6_3/mmc", "property": "orbital make-up of the electronic states", "method": {"name": "r²SCAN, with Löwdin's projections of the states", "program": "our DFT code", "known_error": "In our tests on 61 crystals, our DFT code and VASP agreed within 0.05 eV on a centre and 1 point on a share nine times in ten, but another choice of orbitals often changes a share by 10 to 60% of itself, and typically moves a centre by 0.1 eV, or by 0.3 for an early metal's d and 0.7 for a metal's p."}, "notes": ["Our DFT code projects the states on free atoms' orbitals, made orthogonal by Löwdin's method, and our own script averages over energy, so counts and shares are approximate.", "A shell's centre is the mean energy of the middle 80% of its filled states, over all its element's atoms, and its marks are the means around their 10% and 90% points. Its count includes its share of the bonds, so a formally empty shell has one too.", "Energies are from the Fermi level, and states are counted down to −17 eV. A shell may have gaps between its marks, so its centre is a mean and needn't be a level. Weight in a distant band can pull a mark far out, and the centre too.", "Densities of states are of both spins, and are converged to about 5%, except beside narrow peaks and in dips. Those at the Fermi level are averaged over about 0.1 eV, so beside a steep edge they take in its tail.", "The rest of the states lies in shells that aren't named, such as most elements' outer s, or in no orbital, as between the atoms. Most metals' empty p shells aren't projected on, so their neighbours' counts and shares take in part of that weight.", "The d shell of Sc is wide enough to take in part of the neighbours' states, so its weight in the filled states and at the Fermi level can be too high."], "structure": {"cell": {"a": 5.349, "c": 17.399}, "sites": [["Sc", "4e", 0, 0, 0.0915], ["Sc", "4f", "1/3", "2/3", 0.1554], ["Al", "4f", "1/3", "2/3", 0.6266], ["Al", "6g", 0.5, 0, 0], ["Al", "6h", 0.8383, 0.6766, 0.25]], "relaxed_in": "r²SCAN", "starting_structure": "a calculated one from the Alexandria database"}, "values": {"filled_shells": {"Sc 3d": {"electrons_per_atom": 1.9, "centre_eV": -1.47, "lower_mark_eV": -4.6, "upper_mark_eV": -0.2}, "Al 3p": {"electrons_per_atom": 2.4, "centre_eV": -3.47, "lower_mark_eV": -7.6, "upper_mark_eV": -0.8}}, "states_at_the_fermi_level_per_eV_per_atom": 0.51, "mean_states_per_eV_per_atom_in_ranges_from_the_fermi_level": {"−1.5 to 0 eV": 0.52, "−0.3 to 0 eV": 0.55, "0 to 0.3 eV": 0.44, "0 to 1.5 eV": 0.56}, "shares_at_the_fermi_level_percent": {"Sc 3d": 62, "Al 3p": 24, "the rest": 13}, "states_at_the_fermi_level_per_eV_per_atom_of_its_element": {"Sc 3d": 0.95, "Al 3p": 0.19}}, "ground_state": {"method": "r²SCAN", "program": "our DFT code", "energy_above_hull_meV_per_atom": 0, "magnetic_order": "none"}, "notes_on_the_results": {"notes": ["Within 1.5 eV of the Fermi level the density of states, per eV and atom and averaged over about 0.1 eV, is highest (0.88) at the upper end of that range. Within 1.5 eV of the Fermi level it is lowest (0.30) at +0.75 eV."]}, "run_times": {"this_property": ["Our DFT code, r²SCAN single point with density of states (24 atoms, 192 k-points, 784-point k-mesh for the density of states): 53 s on 16 vCPUs (Intel Xeon)."]}}